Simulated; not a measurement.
{"material": "amorphous SiO₂/largely crystalline HfO₂ with an oxide layer of 75% Nb and 25% La", "family": "dipole layers between amorphous silica and largely crystalline hafnia", "design": {"dopant": "Nb", "codopant": "La", "share": 25}, "added_cations_1e14_per_cm2": {"La": 1.81, "Nb": 5.44}, "method": "Learned potentials made this structure. NEP89 quenched the two films, and PET-MAD relaxed them, and then, with every mass set to 25 u, melted the middle of the stack at 5000 K, held it at 3200 K for 4.5 ps, cooled it to 1400 K in 9 ps and then to 100 K, and relaxed it. r²SCAN at 500 eV (PAW, Γ point, dipole correction) then relaxed it for up to 12 steps, towards 0.12 eV/Å. Atoms tagged 0 stayed where the potentials put them, and those tagged 2 moved as one body. The undoped stacks' and crystalline oxides' values were calculated beforehand in the DFT code, with the same PAW files. A threshold shift is the vacuum step of a blank, which is the same stack with a layer of HfO₂, less this stack's.", "check_against_measurements": "This method missed its check: for six elements, differences between mean shifts were 0.32 V off, where 0.25 was allowed and predicting no change gives 0.44. That supports a large change's direction, and not its size. The other quantities are unchecked. No measured shift was compared for Nb.", "limits": "There is no silicon channel, gate metal or fixed charge, and the layer was put at the interface by hand. The potentials have no explicit long-range electrostatics. PET-MAD's energies favour large dipoles more than r²SCAN's do, so it probably exaggerates differences between layers. The slab's free faces can set its gap. The melt's height is fixed by an assumed volume for each oxide, which the added thickness mostly repeats.", "note": "This is one small glass. Its step scatters from glass to glass by 0.6 to 1.2 V, depending on the layer, so only the mean of many is a prediction. A state's shares are as the DFT code divides it among the atoms, and another division would give other shares.", "zero_of_the_shifts": "The blank only adds HfO₂ to HfO₂, which should shift nothing, yet its vacuum step lies 0.26 ± 0.05 V from that of the stack with no layer, for an unknown cause. So the zero of these shifts is unsure by about that much, and those from the blank were mostly more negative than the measured ones. This layer's mean shift is negative from the blank and positive from the stack with no layer, so the calculation doesn't show which way it moves a threshold.", "threshold_shift_of_all_cells_V": {"mean": -0.256, "standard_error": 0.071, "cells": 127, "mean_from_the_stack_with_no_layer": 0.009}, "r2SCAN": {"vacuum_step_hafnia_less_silica_eV": -2.46, "slab_gap_eV": 3.041, "highest_filled_state_shares": {"O": 0.94, "Si": 0.04, "Hf": 0.0, "La": 0.01, "Nb": 0.0}, "lowest_empty_state_shares": {"O": 0.33, "Si": 0.0, "Hf": 0.04, "La": 0.0, "Nb": 0.63}, "threshold_shift_V": 1.433, "largest_force_left_eV_per_angstrom": 0.118, "dopants": {"La": {"effective_coordination_number": 3.66, "oxygen_bond_angstrom": 2.308, "share_of_its_oxygens_on_Si": 0.38, "share_of_its_oxygens_on_Hf": 0.12}, "Nb": {"effective_coordination_number": 4.52, "oxygen_bond_angstrom": 1.915, "share_of_its_oxygens_on_Si": 0.18, "share_of_its_oxygens_on_Hf": 0.36}}, "Si_O_Si_bridges": 45, "oxygens_on_one_Si": 6, "O_O_bonds": 0}, "structure_from_the_learned_potentials": {"cell_angstrom": [10.5, 10.5, 30.0], "elements": "O Si O Si O O O O O O Si O Si O O O O Si O Si O O O Si O O Si O O O O Si Si Si O O Si O Si O O O O O O O Si Si Si O Si O Si Si O Si O O O O Si O Si Si O O O O O O Si O O Hf O O O O O O O Hf O O Hf O O Hf Hf Hf Hf O O O O O Hf O O O O O Hf O Hf Hf Hf O Hf O Hf Hf O O O Hf O Hf Hf O O O O Hf O O O O O O Hf O O Hf O O Hf O O Hf Hf O O O O O O La O O O O La O O Nb Nb O Nb O O O Nb O O O O Nb Nb O", "tags": "10001100010110110101101110011001111100011100111000100111100001000000010011211212221112221112221121211221212112211211211221221222211222112112221111111111111111111111111111", "positions_angstrom": [[1.094, 2.591, 10.66], [8.499, 0.38, 6.537], [6.005, 5.307, 8.129], [9.253, 5.872, 7.072], [7.475, 1.932, 12.261], [6.869, 3.46, 10.076], [2.183, 1.842, 8.318], [8.112, 10.235, 7.98], [0.698, 2.908, 6.397], [6.231, 8.817, 9.181], [9.8, 2.844, 7.244], [9.038, 6.138, 10.707], [0.967, 1.573, 9.415], [5.594, 0.103, 7.511], [2.876, 5.029, 12.154], [10.108, 1.311, 12.505], [1.512, 9.627, 7.986], [6.937, 9.168, 10.591], [10.091, 1.973, 8.581], [9.36, 7.452, 9.842], [4.473, 4.423, 9.993], [7.318, 10.379, 5.525], [6.845, 0.325, 10.252], [4.424, 4.836, 11.592], [4.241, 5.528, 16.033], [7.854, 5.862, 6.24], [1.434, 7.113, 6.223], [2.351, 1.205, 12.581], [2.759, 8.624, 9.937], [1.994, 0.681, 5.957], [9.397, 4.352, 7.611], [1.37, 9.13, 10.717], [1.055, 2.043, 12.209], [1.455, 4.92, 13.074], [7.822, 6.815, 12.998], [1.658, 10.473, 15.243], [5.011, 2.874, 6.322], [5.503, 6.865, 6.022], [4.252, 7.87, 6.03], [8.44, 8.62, 10.501], [6.232, 8.695, 11.941], [0.937, 0.132, 10.188], [9.069, 6.907, 8.335], [4.816, 9.271, 5.314], [0.326, 8.031, 10.101], [5.281, 6.222, 11.908], [6.947, 3.357, 11.723], [2.5, 8.381, 8.378], [2.096, 2.129, 6.713], [8.59, 2.023, 6.515], [6.219, 7.256, 12.728], [5.71, 4.23, 5.741], [5.738, 3.947, 9.005], [8.936, 5.744, 12.253], [8.085, 4.382, 12.272], [8.702, 1.538, 13.269], [0.006, 5.71, 12.76], [1.685, 7.072, 7.842], [0.053, 6.23, 6.104], [9.991, 10.393, 6.231], [1.025, 9.971, 6.456], [5.431, 3.714, 12.271], [6.66, 10.376, 8.692], [6.28, 5.552, 6.528], [3.852, 8.416, 7.496], [5.303, 1.534, 5.44], [3.381, 3.003, 6.288], [5.571, 2.79, 7.867], [1.128, 8.597, 5.628], [0.995, 3.4, 13.088], [5.718, 0.02, 5.887], [2.946, 6.941, 5.537], [9.758, 5.477, 18.926], [8.393, 9.32, 19.155], [6.438, 9.214, 22.866], [6.403, 5.096, 19.099], [4.499, 8.401, 17.361], [6.436, 3.968, 22.868], [2.975, 7.881, 15.106], [8.189, 3.642, 24.679], [8.188, 8.893, 24.679], [4.686, 5.082, 23.161], [8.83, 2.783, 14.348], [1.249, 0.416, 20.849], [9.815, 1.432, 20.591], [9.937, 9.216, 22.863], [1.195, 1.199, 24.626], [8.187, 10.33, 23.153], [1.158, 4.496, 18.934], [3.11, 1.387, 20.483], [8.186, 3.937, 19.2], [9.94, 1.241, 22.672], [4.689, 1.199, 24.625], [2.934, 3.969, 22.868], [4.14, 3.323, 17.373], [7.196, 0.771, 16.887], [4.688, 10.329, 23.154], [4.64, 10.454, 21.071], [1.185, 3.639, 24.686], [8.761, 8.757, 17.385], [3.144, 5.5, 18.994], [6.437, 6.492, 22.676], [2.937, 7.745, 24.258], [8.197, 5.234, 21.051], [2.937, 2.492, 24.253], [4.611, 3.904, 19.327], [9.938, 2.495, 24.254], [2.68, 8.626, 19.756], [1.059, 9.559, 18.921], [1.183, 8.892, 24.68], [1.187, 5.08, 23.161], [9.747, 6.604, 20.549], [6.503, 10.026, 19.188], [2.94, 1.246, 22.666], [8.211, 0.052, 21.039], [3.115, 6.728, 20.525], [4.683, 3.64, 24.682], [6.426, 6.403, 20.598], [4.6, 9.366, 19.079], [9.94, 3.964, 22.867], [8.18, 1.202, 24.623], [1.196, 5.762, 20.82], [1.193, 6.452, 24.63], [1.186, 10.332, 23.153], [7.914, 7.642, 20.198], [2.942, 6.495, 22.674], [2.936, 9.22, 22.871], [9.937, 6.491, 22.676], [8.189, 6.451, 24.632], [4.966, 7.718, 20.258], [6.344, 1.249, 20.438], [6.436, 1.242, 22.667], [4.688, 8.889, 24.679], [6.438, 7.743, 24.258], [1.451, 3.294, 17.347], [8.02, 2.495, 20.601], [9.938, 7.748, 24.255], [4.629, 5.306, 21.061], [10.276, 8.402, 19.96], [6.435, 2.494, 24.251], [8.189, 5.081, 23.159], [4.688, 6.449, 24.636], [10.085, 1.369, 16.329], [4.799, 2.572, 20.871], [6.692, 7.121, 16.309], [4.288, 0.868, 18.811], [2.572, 3.178, 19.831], [8.305, 8.691, 15.277], [1.888, 5.344, 14.6], [6.297, 2.595, 18.794], [2.525, 2.687, 15.229], [8.283, 0.326, 14.262], [3.175, 9.938, 13.615], [1.651, 8.991, 12.263], [4.486, 0.668, 15.844], [1.42, 1.37, 16.338], [5.43, 1.752, 16.884], [10.356, 7.584, 14.985], [8.264, 2.135, 16.035], [10.288, 3.156, 19.714], [1.882, 0.66, 18.029], [6.4, 2.844, 15.739], [1.385, 7.261, 15.88], [1.194, 8.413, 17.331], [8.597, 3.415, 17.333], [9.823, 0.284, 18.973], [5.51, 7.767, 14.095], [4.949, 7.237, 15.934], [2.711, 4.257, 16.173], [1.499, 5.681, 17.053]]}, "structure_after_r2SCAN": {"cell_angstrom": [10.5, 10.5, 30.0], "elements": "O Si O Si O O O O O O Si O Si O O O O Si O Si O O O Si O O Si O O O O Si Si Si O O Si O Si O O O O O O O Si Si Si O Si O Si Si O Si O O O O Si O Si Si O O O O O O Si O O Hf O O O O O O O Hf O O Hf O O Hf Hf Hf Hf O O O O O Hf O O O O O Hf O Hf Hf Hf O Hf O Hf Hf O O O Hf O Hf Hf O O O O Hf O O O O O O Hf O O Hf O O Hf O O Hf Hf O O O O O O La O O O O La O O Nb Nb O Nb O O O Nb O O O O Nb Nb O", "tags": "10001100010110110101101110011001111100011100111000100111100001000000010011211212221112221112221121211221212112211211211221221222211222112112221111111111111111111111111111", "positions_angstrom": [[1.114, 2.567, 10.676], [8.499, 0.38, 6.537], [6.005, 5.307, 8.129], [9.253, 5.872, 7.072], [7.527, 1.902, 12.254], [6.884, 3.452, 10.065], [2.183, 1.842, 8.318], [8.112, 10.235, 7.98], [0.698, 2.908, 6.397], [6.247, 8.797, 9.151], [9.8, 2.844, 7.244], [9.122, 6.104, 10.717], [0.97, 1.569, 9.412], [5.594, 0.103, 7.511], [2.927, 4.971, 12.205], [10.15, 1.26, 12.521], [1.512, 9.627, 7.986], [6.932, 9.128, 10.572], [10.091, 1.973, 8.581], [9.376, 7.429, 9.843], [4.476, 4.39, 10.002], [7.318, 10.379, 5.525], [6.832, 0.289, 10.266], [4.458, 4.777, 11.603], [4.339, 5.305, 15.995], [7.854, 5.862, 6.24], [1.434, 7.113, 6.223], [2.399, 1.128, 12.571], [2.763, 8.625, 9.938], [1.994, 0.681, 5.957], [9.397, 4.352, 7.611], [1.374, 9.123, 10.713], [1.107, 1.977, 12.21], [1.501, 4.837, 13.114], [7.862, 6.781, 12.987], [1.673, 10.286, 15.225], [5.011, 2.874, 6.322], [5.503, 6.865, 6.022], [4.252, 7.87, 6.03], [8.431, 8.568, 10.516], [6.23, 8.639, 11.924], [0.941, 0.128, 10.192], [9.069, 6.907, 8.335], [4.816, 9.271, 5.314], [0.328, 8.041, 10.081], [5.344, 6.152, 11.885], [6.985, 3.325, 11.705], [2.5, 8.381, 8.378], [2.096, 2.129, 6.713], [8.59, 2.023, 6.515], [6.253, 7.203, 12.714], [5.71, 4.23, 5.741], [5.738, 3.947, 9.005], [8.986, 5.7, 12.257], [8.122, 4.346, 12.264], [8.746, 1.51, 13.268], [0.048, 5.627, 12.797], [1.685, 7.072, 7.842], [0.053, 6.23, 6.104], [9.991, 10.393, 6.231], [1.025, 9.971, 6.456], [5.467, 3.649, 12.273], [6.66, 10.376, 8.692], [6.28, 5.552, 6.528], [3.852, 8.416, 7.496], [5.303, 1.534, 5.44], [3.381, 3.003, 6.288], [5.571, 2.79, 7.867], [1.128, 8.597, 5.628], [1.057, 3.315, 13.12], [5.718, 0.02, 5.887], [2.946, 6.941, 5.537], [9.919, 5.162, 19.04], [8.523, 9.001, 19.268], [6.599, 8.924, 22.99], [6.569, 4.739, 19.229], [4.72, 8.107, 17.44], [6.597, 3.678, 22.991], [3.074, 7.737, 15.202], [8.35, 3.352, 24.802], [8.349, 8.603, 24.803], [4.847, 4.792, 23.285], [8.866, 2.722, 14.386], [1.398, 0.112, 20.97], [9.966, 1.107, 20.689], [10.098, 8.926, 22.986], [1.356, 0.909, 24.75], [8.348, 10.041, 23.277], [1.325, 4.171, 19.033], [3.262, 1.078, 20.618], [8.395, 3.646, 19.267], [10.101, 0.951, 22.796], [4.85, 0.909, 24.749], [3.095, 3.679, 22.992], [4.24, 3.095, 17.454], [7.223, 0.477, 16.822], [4.849, 10.04, 23.278], [4.813, 10.156, 21.196], [1.346, 3.35, 24.81], [8.792, 8.458, 17.478], [3.289, 5.211, 19.101], [6.598, 6.202, 22.8], [3.098, 7.456, 24.381], [8.365, 4.93, 21.182], [3.097, 2.203, 24.377], [4.75, 3.59, 19.418], [10.098, 2.205, 24.378], [2.836, 8.308, 19.857], [1.218, 9.239, 18.996], [1.344, 8.603, 24.804], [1.348, 4.79, 23.284], [9.908, 6.296, 20.663], [6.645, 9.771, 19.283], [3.1, 0.956, 22.789], [8.363, -0.252, 21.171], [3.277, 6.422, 20.634], [4.844, 3.35, 24.805], [6.584, 6.065, 20.715], [4.756, 9.036, 19.173], [10.101, 3.675, 22.991], [8.341, 0.913, 24.747], [1.353, 5.459, 20.946], [1.354, 6.162, 24.753], [1.347, 10.042, 23.276], [8.057, 7.313, 20.297], [3.103, 6.206, 22.797], [3.096, 8.93, 22.995], [10.098, 6.201, 22.8], [8.35, 6.161, 24.755], [5.135, 7.391, 20.356], [6.498, 0.944, 20.55], [6.596, 0.952, 22.791], [4.849, 8.599, 24.803], [6.599, 7.453, 24.382], [1.586, 3.005, 17.446], [8.163, 2.18, 20.631], [10.098, 7.458, 24.379], [4.78, 4.99, 21.178], [10.415, 8.085, 20.04], [6.596, 2.204, 24.375], [8.35, 4.791, 23.282], [4.848, 6.159, 24.759], [10.105, 1.144, 16.358], [4.945, 2.258, 20.976], [6.812, 6.923, 16.111], [4.256, 0.478, 18.911], [2.726, 2.864, 19.933], [8.457, 8.579, 15.341], [1.931, 5.221, 14.656], [6.315, 2.196, 18.856], [2.548, 2.514, 15.26], [8.308, 0.318, 14.297], [3.21, 9.828, 13.598], [1.635, 8.946, 12.262], [4.455, 0.471, 15.918], [1.44, 1.146, 16.376], [5.499, 1.474, 16.939], [10.495, 7.437, 15.052], [8.286, 1.904, 15.998], [10.446, 2.834, 19.814], [1.876, 0.343, 18.009], [6.43, 2.612, 15.789], [1.508, 7.006, 15.915], [1.302, 8.065, 17.45], [8.636, 3.095, 17.414], [9.953, -0.043, 19.085], [5.488, 7.675, 14.063], [5.043, 7.031, 15.904], [2.827, 4.031, 16.238], [1.638, 5.388, 17.117]]}, "run_times": ["melt and quench of 2 cells with the learned potential PET-MAD, 64 runs (170 atoms): 2,543 to 5,488 s each on 4 vCPUs (AMD EPYC, Intel Xeon).", "r²SCAN relaxation, 128 runs (170 atoms): 110 to 845 s each on 16 vCPUs (AMD EPYC, Intel Xeon).", "HSE06 single point, 4 runs (170 atoms): 463 to 545 s each on 16 vCPUs (AMD EPYC)."]}